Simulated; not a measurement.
{"formula": "LiEuLuSe3", "space_group": "C2/m", "property": "relaxed structure and formation energy", "method": {"name": "r²SCAN", "program": "dft", "known_error": "On compounds other than oxides and halides in our tests, it missed measured formation enthalpies by 0.06 eV per atom and volumes by 1.6% on average. Its competing phases and elements may have used any of our builds. Put on one zero, their energies agreed within 0.13 meV per atom in nine of ten, but about one magnetic run in fifty ended in another state."}, "notes": ["A learned potential took the relaxation's first steps, and DFT finished it. No distortion of lower symmetry was looked for, except any that an order of spins or orbitals brings, so the crystal may be unstable against one.", "The hull is built from a list of measured and predicted phases of these elements, in the same method. Most of those were relaxed by a learned potential and then loosely by DFT, which in a few left the potential's cell as it was.", "A label such as Se1 counts that element's sites, in the structure's order.", "Our list of phases has no other structure of this formula, so none was compared.", "r²SCAN can make the volume of a compound of divalent Eu 5% too small.", "r²SCAN can choose the wrong magnetic order in a metal."], "caution": "Some of these results are doubtful; see the notes after them.", "values": {"formation_energy_eV_per_atom": -2.025, "energy_above_hull_meV_per_atom": 23, "cohesive_energy_eV_per_atom": 4.64, "band_gap_eV": 0.0, "states_at_fermi_level_per_eV_per_atom": 0.16, "unenhanced_sommerfeld_coefficient_mJ_per_K2_per_mol_of_atoms": 0.39, "density_g_per_cm3": 6.54, "volume_Å3_per_atom": 24.15, "magnetic_order": "antiferromagnetic", "kind_of_order_is_decided_in_this_method": false, "net_moment_μB_per_formula_unit": 0.0, "dimensions_of_bonding": 3, "is_polar": false, "nearest_neighbours_Å": {"Li–Se": 2.58, "Lu–Se": 2.79, "Eu–Se": 3.04}, "neighbours": {"Li": "5 Se at 2.58 to 2.94 Å [distorted LiSe₅ trigonal bipyramid]", "Eu": "7 Se (2 at 3.04, 4 at 3.14 and 1 at 3.20 Å)", "Lu": "6 Se at 2.79 to 2.82 Å [LuSe₆ octahedron, angles 86 to 94°]", "Se1": "2 Li at 2.58 Å (180° apart) and 4 Eu at 3.04 Å", "Se2": "4 Li at 2.63 Å and 2 Lu at 2.80 Å", "Se3": "3 Lu (1 at 2.81 and 2 at 2.82 Å), 1 Li at 2.94 Å and 2 Eu at 3.14 Å", "Se4": "2 Lu at 2.79 Å, 1 Li at 2.89 Å and 3 Eu (2 at 3.14 and 1 at 3.20 Å)"}, "shortest_distances_of_other_pairs_Å": {"Li–Li": 3.37, "Li–Lu": 3.76, "Li–Eu": 3.93}, "lowest_mixture_of_other_formulas": [{"formula": "LiLuSe2", "space_group": "R-3m", "share_of_atoms": 0.667, "formation_energy_eV_per_atom": -1.906, "structure_is_by_analogy": true}, {"formula": "EuSe", "space_group": "Fm-3m", "share_of_atoms": 0.333, "formation_energy_eV_per_atom": -2.331, "structure_is_from": "the Materials Project"}], "energy_above_that_mixture_meV_per_atom": 23}, "structure": {"cell": {"a": 17.404, "b": 4.036, "c": 8.51, "beta": 104.11}, "sites": [["Li", "4i", 0.0052, 0, 0.7001], ["Eu", "4i", 0.3651, 0, 0.9337], ["Lu", "4i", 0.334, 0, 0.4132], ["Se", "2a", 0, 0, 0], ["Se", "2d", 0, 0.5, 0.5], ["Se", "4i", 0.1682, 0, 0.3572], ["Se", "4i", 0.176, 0, 0.8165]], "relaxed_in": "r²SCAN", "before_relaxation": {"source": "a calculated one from the Open Quantum Materials Database", "space_group": "C2/m", "cell": {"a": 17.38, "b": 4.03, "c": 8.497, "beta": 104.24}, "sites": [["Li", "4i", 0.0074, 0, 0.7022], ["Eu", "4i", 0.3665, 0, 0.9346], ["Lu", "4i", 0.3339, 0, 0.413], ["Se", "2a", 0, 0, 0], ["Se", "2d", 0, 0.5, 0.5], ["Se", "4i", 0.1673, 0, 0.355], ["Se", "4i", 0.1766, 0, 0.8186]]}}, "notes_on_the_results": {"notes": ["The states at the Fermi level are averaged over about 0.1 eV. Its bands overlap so little that this average may be what gives it most of them, so they and the Sommerfeld coefficient are only rough.", "Through its 5 Se, Li shares edges with 1 Li, 4 Eu and 4 Lu, and corners with 5 Li (Li–Se–Li 100 to 180°), 1 Eu and 1 Lu. Through its 7 Se, Eu shares faces with 2 Eu, edges with 4 Li, 3 Eu and 4 Lu, and corners with 1 Li, 2 Eu and 4 Lu. Through its 6 Se, Lu shares edges with 4 Li, 4 Eu and 4 Lu, and corners with 1 Li, 4 Eu and 1 Lu (Lu–Se–Lu 180°).", "The formation energy is relative to bcc Li, distorted bcc Eu (antiferromagnetic in r²SCAN), hcp Lu (ferromagnetic in r²SCAN, unlike the real metal; the moments lower that metal by about 25 meV per Lu atom) and trigonal Se.", "The magnetic order is undecided, since the lowest states are too close to rank with confidence.", "Any gap is under 0.05 eV, as the valence and conduction bands touch or nearly do. r²SCAN puts europium's filled 4f states too high, which often closes a gap. In that functional the crystal's electrons nearly fill whole bands, so the real one may well be a semiconductor."]}, "run_times": {"relaxation_and_ground_state": ["The learned potential PET-OMat, first guess at the structure, which DFT may not use (12 atoms): 6 s on 4 vCPUs (AMD EPYC).", "r²SCAN single point (12 atoms, 36 k-points, spin-polarised): 20 s on 4 vCPUs (Intel Xeon).", "r²SCAN single point, 15 runs (spin-polarised): from 11 s (12 atoms, 162 k-points, light settings) to 64 s (24 atoms, 72 k-points, light settings) on 16 vCPUs, summing to 7.0 min.", "r²SCAN relaxation (12 atoms, 162 k-points, spin-polarised, 6 steps): 48 s on 16 vCPUs (Intel Xeon).", "r²SCAN single point with band energies, 3 runs (24 atoms, 144 k-points, spin-polarised): from 74 s (bands at 46 k-points) to 2.4 min (bands at 139 k-points) on 16 vCPUs (Intel Xeon), summing to 5.1 min.", "Together these used 3.5 vCPU-hours."]}}